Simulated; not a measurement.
{"formula": "Y2WO6", "space_group": "P2/c", "property": "core-level shift in X-ray photoemission", "of": {"line": "Y 3d", "reference": "yttrium, in space group 194"}, "method": {"name": "r²SCAN without spin–orbit coupling, with a core electron taken out of one atom in a supercell of 72 atoms, and the valence electrons relaxed (ΔSCF). Our own script subtracts the reference crystal's result", "program": "VASP 6.6.1, with our DFT code and pydefect 0.10.1 for a charged supercell's images", "known_error": "In our tests on 16 lines of oxides with a gap, 11 shifts were 0.4 to 1.5 eV above the measured ones, by 1.1 on average, and the others, which were Ti's and those of the narrow-gap Bi₂O₂Se, were up to 0.8 below them."}, "notes": ["The hole leaves the supercell charged. The screening part includes a correction of +0.47 eV for its periodic images, with the electrons' permittivity of 4.3 to 4.7 that our DFT code gives in r²SCAN.", "Counted from the valence band's top, as the known error's measurements of such crystals are too, a shift tells as much of that top as of the atom's charge. Counted from the Fermi level, as most spectra are, the line would lie higher by up to that top's real distance from the conduction band. The top is r²SCAN's, whose error differs between kinds of state, so a small shift between two crystals with unlike tops may be the functional's.", "The sites of Y are numbered as the structure lists them, and a value without a site is the mean over its atoms.", "A positive shift is a higher binding energy than the reference's. The initial-state part is from the level's depth in the ground state, and the screening part is positive where the hole is screened less well than in the reference. Satellites, vibrations and surfaces are left out.", "The level's depth is from the crystal's own cell, and the screening part from two runs of the supercell with the same settings, with the hole and without. There the hole's atom is a species of its own, and the others may have softer PAW files.", "The reference was calculated at its measured structure.", "The remaining notes are on the crystal's structure and ground state.", "In a wide-gap oxide of Ti, V, Nb, Ta, Mo or W, the gap in r²SCAN is typically 0 to 15% below the measured edge of absorption, by our tests."], "values": {"binding_energy_from_the_valence_band_top_eV": 154.78, "binding_energy_shift_eV": -1.02, "initial_state_part_eV": -3.35, "screening_part_eV": 2.33, "binding_energy_from_the_valence_band_top_by_site_eV": {"Y1": 155.19, "Y2": 154.6, "Y3": 154.67}, "binding_energy_shift_by_site_eV": {"Y1": -0.61, "Y2": -1.2, "Y3": -1.13}, "initial_state_part_by_site_eV": {"Y1": -2.91, "Y2": -3.56, "Y3": -3.46}, "screening_part_by_site_eV": {"Y1": 2.3, "Y2": 2.36, "Y3": 2.33}, "counted_from": "the valence band's top", "reference_counted_from": "the Fermi level"}, "structure": {"cell": {"a": 7.621, "b": 5.339, "c": 11.363, "beta": 104.45}, "sites": [["Y", "2e", 0, 0.182, 0.25], ["Y", "2f", 0.5, 0.2374, 0.25], ["Y", "4g", 0.2985, 0.3113, 0.9222], ["W", "4g", 0.221, 0.2469, 0.613], ["O", "4g", 0.0094, 0.1418, 0.8883], ["O", "4g", 0.1346, 0.3482, 0.4525], ["O", "4g", 0.2103, 0.4872, 0.2281], ["O", "4g", 0.2849, 0.037, 0.7712], ["O", "4g", 0.3516, 0.0208, 0.0702], ["O", "4g", 0.437, 0.4627, 0.6036]], "relaxed_in": "r²SCAN", "starting_structure": "a calculated one from the Materials Project"}, "ground_state": {"method": "r²SCAN", "program": "our DFT code", "energy_above_hull_meV_per_atom": 0, "magnetic_order": "none"}, "run_times": {"this_property": ["Our DFT code, r²SCAN DFPT permittivity and Born charges with their ground state (36 atoms, 18 k-points, further k-points of its own for the field's response): 28 s on 16 vCPUs (AMD EPYC).", "pydefect, image-charge correction: 2 s on 4 vCPUs (AMD EPYC).", "Its runs, timed or not, include those on its reference."]}}